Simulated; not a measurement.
{"material": "amorphous SiO₂/largely crystalline HfO₂ with an oxide layer of 75% Dy and 25% Ca", "family": "dipole layers between amorphous silica and largely crystalline hafnia", "design": {"dopant": "Ca", "codopant": "Dy", "share": 75}, "added_cations_1e14_per_cm2": {"Ca": 1.81, "Dy": 5.44}, "method": "Learned potentials made this structure. NEP89 quenched the two films, and PET-MAD relaxed them, and then, with every mass set to 25 u, melted the middle of the stack at 5000 K, held it at 3200 K for 4.5 ps, cooled it to 1400 K in 9 ps and then to 100 K, and relaxed it. r²SCAN in our DFT code at 500 eV (PAW, Γ point, dipole correction) then relaxed it for up to 12 steps, towards 0.12 eV/Å. Atoms tagged 0 stayed where the potentials put them, and those tagged 2 moved as one body. The undoped stacks' and crystalline oxides' values were calculated beforehand in our DFT code, with the same PAW files. A threshold shift is the vacuum step of a blank, which is the same stack with a layer of HfO₂, less this stack's. The learned potential is poor for open 4f shells, so it melted Y in place of Dy, and only the DFT relaxation tells the two apart. There Dy is trivalent, with its 4f electrons held in the core, so their levels are left out of the gap.", "check_against_measurements": "This method missed its check: for six elements, differences between mean shifts were 0.32 V off, where 0.25 was allowed and predicting no change gives 0.44. That supports a large change's direction, and not its size. The other quantities are unchecked. No measured shift was compared for Ca. Measured with Dy alone, in other stacks: about −0.25 V from a 1 nm cap, of which an unknown share reached the interface (Van Elshocht et al., Journal of Vacuum Science and Technology B 27, 209, 2009).", "limits": "There is no silicon channel, gate metal or fixed charge, and the layer was put at the interface by hand. The potentials have no explicit long-range electrostatics. PET-MAD's energies favour large dipoles more than r²SCAN's do, so it probably exaggerates differences between layers. The slab's free faces can set its gap. The melt's height is fixed by an assumed volume for each oxide, which the added thickness mostly repeats.", "note": "This is one small glass. Its step scatters from glass to glass by 0.6 to 1.2 V, depending on the layer, so only the mean of many is a prediction. A state's shares are as our DFT code divides it among the atoms, and another division would give other shares.", "caution": "Some of these results are doubtful; see the notes after them.", "zero_of_the_shifts": "The blank only adds HfO₂ to HfO₂, which should shift nothing, yet its vacuum step lies 0.26 ± 0.05 V from that of the stack with no layer, for an unknown cause. So the zero of these shifts is unsure by about that much, and those from the blank were mostly more negative than the measured ones.", "threshold_shift_of_all_cells_V": {"mean": -0.595, "standard_error": 0.078, "cells": 128, "mean_from_the_stack_with_no_layer": -0.33}, "r2SCAN": {"vacuum_step_hafnia_less_silica_eV": 0.384, "slab_gap_eV": 3.343, "highest_filled_state_shares": {"O": 0.96, "Si": 0.02, "Hf": 0.01, "Dy": 0.01, "Ca": 0.0}, "lowest_empty_state_shares": {"O": 0.59, "Si": 0.39, "Hf": 0.0, "Dy": 0.01, "Ca": 0.01}, "threshold_shift_V": -2.238, "largest_force_left_eV_per_angstrom": 0.868, "dopants": {"Ca": {"effective_coordination_number": 3.43, "oxygen_bond_angstrom": 2.324, "share_of_its_oxygens_on_Si": 0.71, "share_of_its_oxygens_on_Hf": 0.29}, "Dy": {"effective_coordination_number": 5.21, "oxygen_bond_angstrom": 2.266, "share_of_its_oxygens_on_Si": 0.65, "share_of_its_oxygens_on_Hf": 0.3}}, "Si_O_Si_bridges": 40, "oxygens_on_one_Si": 15, "O_O_bonds": 0}, "structure_from_the_learned_potentials": {"cell_angstrom": [10.5, 10.5, 29.0], "elements": "O O O O O O O O O O Si O O Si O Si O Si Si Si O O Si O Si Si O O O O O O O O O Si Si Si Si O O O O Si Si Si Si O O O O O O Si O Si Si Si O Si Si O O O Si O O O O O O O Hf O O Hf O O O Hf Hf O Hf O Hf Hf Hf Hf O Hf O O Hf O O O Hf Hf Hf O O O O O O O O O O O O Hf Hf O Hf Hf O O O Hf O O Hf O O O O O Hf O O O O O O Hf O O Hf O O O O Hf O O Dy O O Dy Dy O Dy O Ca Ca O O Dy O O O Dy", "tags": "0000001010011001100101110011100000010111111100110101001010111010101111111112112222111122112121221122222111122212112212111111212121221221221122221111111111111111111", "positions_angstrom": [[5.554, 1.892, 6.163], [6.562, 4.452, 5.655], [10.26, 9.547, 7.601], [0.335, 1.472, 8.719], [4.855, 10.169, 7.528], [3.696, 0.195, 5.187], [8.347, 3.238, 11.883], [0.95, 10.071, 5.274], [9.741, 8.388, 12.23], [6.982, 8.707, 7.629], [5.445, 3.518, 6.457], [1.398, 3.325, 16.121], [4.785, 9.083, 13.556], [2.313, 3.588, 6.091], [0.058, 5.784, 7.866], [3.744, 6.723, 9.577], [0.54, 2.862, 13.797], [0.138, 5.9, 6.252], [1.889, 1.726, 8.323], [1.279, 9.734, 15.518], [4.656, 7.613, 8.433], [2.124, 6.93, 9.25], [1.69, 2.372, 14.864], [8.194, 3.641, 9.169], [2.177, 0.62, 5.647], [10.296, 10.442, 8.929], [6.142, 2.493, 13.913], [9.948, 0.786, 12.363], [6.811, 1.647, 10.381], [8.821, 9.131, 5.57], [3.919, 3.954, 6.0], [5.776, 3.847, 8.047], [0.394, 7.495, 5.902], [2.238, 0.575, 7.256], [6.264, 9.827, 5.387], [3.364, 4.378, 13.333], [7.304, 8.705, 6.015], [4.318, 9.503, 15.025], [0.791, 5.965, 9.326], [7.759, 6.76, 11.439], [8.636, 0.263, 9.069], [6.42, 4.484, 10.451], [6.862, 6.997, 13.984], [2.82, 3.908, 10.169], [7.601, 5.665, 6.097], [6.919, 4.729, 8.851], [7.38, 0.154, 10.08], [4.82, 4.991, 13.598], [7.612, 5.646, 7.72], [3.769, 5.038, 9.461], [9.173, 5.46, 5.651], [7.994, 9.886, 11.372], [2.057, 3.175, 7.638], [10.387, 9.056, 6.058], [0.18, 9.786, 10.33], [5.102, 0.3, 6.043], [4.889, 2.251, 14.894], [5.566, 8.991, 8.393], [1.26, 4.495, 9.983], [9.657, 9.903, 11.654], [7.472, 3.13, 10.543], [7.103, 7.134, 5.56], [4.867, 3.13, 16.21], [1.957, 2.213, 5.225], [9.348, 6.851, 11.72], [1.336, 4.87, 5.741], [4.353, 7.19, 10.964], [3.077, 3.835, 11.77], [2.779, 9.142, 15.275], [10.21, 6.54, 10.369], [2.678, 2.268, 9.723], [6.072, 9.646, 9.815], [4.784, 3.002, 18.274], [1.378, 6.968, 20.138], [8.268, 6.898, 20.109], [1.334, 7.236, 22.281], [10.149, 7.063, 18.156], [8.429, 4.385, 19.83], [8.334, 5.87, 23.756], [10.085, 4.57, 23.385], [4.837, 1.986, 22.284], [4.837, 5.867, 23.753], [10.079, 5.567, 19.601], [8.263, 1.642, 19.969], [1.406, 3.061, 18.261], [8.283, 8.008, 18.334], [6.583, 9.819, 23.383], [6.587, 4.574, 23.384], [1.285, 9.733, 19.807], [6.443, 0.408, 19.725], [6.583, 8.347, 21.991], [3.131, 6.96, 18.116], [1.334, 1.985, 22.285], [3.117, 4.255, 18.076], [1.333, 8.676, 23.806], [8.332, 0.617, 23.76], [4.818, 8.282, 18.569], [10.184, 0.517, 19.716], [10.082, 9.821, 23.384], [3.085, 3.096, 21.999], [10.085, 3.097, 21.997], [8.331, 8.676, 23.803], [4.838, 3.427, 23.81], [4.816, 6.976, 20.139], [3.204, 9.446, 18.209], [10.262, 1.735, 18.165], [4.858, 4.44, 19.843], [4.831, 0.617, 23.755], [10.085, 8.346, 21.994], [3.084, 8.348, 21.993], [6.148, 1.364, 18.024], [8.334, 7.235, 22.278], [3.107, 5.574, 19.638], [8.524, 4.159, 14.625], [4.834, 7.235, 22.279], [3.086, 4.57, 23.386], [8.194, 1.854, 16.375], [1.335, 5.866, 23.754], [8.942, 9.578, 19.303], [6.642, 5.415, 19.632], [9.674, 5.953, 13.021], [1.41, 1.786, 20.162], [1.499, 8.245, 18.449], [0.773, 9.442, 17.018], [8.335, 3.428, 23.81], [1.286, 4.458, 19.768], [10.082, 5.818, 21.798], [3.037, 1.729, 18.144], [8.335, 1.984, 22.285], [4.825, 1.753, 20.138], [1.334, 3.424, 23.813], [3.077, 0.569, 21.799], [3.292, 2.724, 14.165], [3.084, 5.82, 21.799], [10.08, 0.568, 21.8], [3.072, 0.397, 19.661], [4.834, 8.675, 23.807], [6.582, 0.569, 21.799], [8.466, 2.918, 18.125], [4.791, 9.71, 20.068], [1.331, 0.616, 23.758], [6.586, 5.819, 21.796], [6.587, 3.098, 21.996], [3.083, 9.822, 23.384], [7.746, 10.332, 14.371], [6.608, 9.334, 18.426], [5.945, 8.059, 12.149], [1.539, 0.834, 15.196], [6.463, 6.756, 18.033], [0.08, 4.824, 14.837], [6.905, 10.465, 16.419], [10.011, 4.272, 17.829], [7.198, 4.969, 13.152], [8.181, 8.576, 16.454], [0.152, 2.793, 11.604], [5.543, 6.454, 15.757], [6.668, 3.972, 18.103], [2.107, 5.131, 13.927], [8.378, 1.926, 14.185], [0.238, 9.072, 14.529], [5.163, 8.712, 16.206], [4.748, 0.625, 15.262], [8.715, 8.449, 14.446]]}, "structure_after_r2SCAN": {"cell_angstrom": [10.5, 10.5, 29.0], "elements": "O O O O O O O O O O Si O O Si O Si O Si Si Si O O Si O Si Si O O O O O O O O O Si Si Si Si O O O O Si Si Si Si O O O O O O Si O Si Si Si O Si Si O O O Si O O O O O O O Hf O O Hf O O O Hf Hf O Hf O Hf Hf Hf Hf O Hf O O Hf O O O Hf Hf Hf O O O O O O O O O O O O Hf Hf O Hf Hf O O O Hf O O Hf O O O O O Hf O O O O O O Hf O O Hf O O O O Hf O O Dy O O Dy Dy O Dy O Ca Ca O O Dy O O O Dy", "tags": "0000001010011001100101110011100000010111111100110101001010111010101111111112112222111122112121221122222111122212112212111111212121221221221122221111111111111111111", "positions_angstrom": [[5.554, 1.892, 6.163], [6.562, 4.452, 5.655], [10.26, 9.547, 7.601], [0.335, 1.472, 8.719], [4.855, 10.169, 7.528], [3.696, 0.195, 5.187], [8.612, 3.253, 11.772], [0.95, 10.071, 5.274], [9.879, 8.368, 12.196], [6.982, 8.707, 7.629], [5.445, 3.518, 6.457], [1.936, 3.175, 15.974], [5.212, 8.967, 13.566], [2.313, 3.588, 6.091], [0.058, 5.784, 7.866], [3.707, 6.703, 9.516], [0.961, 2.84, 13.653], [0.138, 5.9, 6.252], [1.889, 1.726, 8.323], [1.673, 9.688, 15.364], [4.656, 7.613, 8.433], [2.095, 6.919, 9.188], [2.126, 2.295, 14.65], [8.209, 3.636, 9.085], [2.177, 0.62, 5.647], [10.296, 10.442, 8.929], [6.582, 2.503, 13.809], [10.202, 0.738, 12.324], [6.908, 1.682, 10.425], [8.821, 9.131, 5.57], [3.919, 3.954, 6.0], [5.776, 3.847, 8.047], [0.394, 7.495, 5.902], [2.238, 0.575, 7.256], [6.264, 9.827, 5.387], [3.657, 4.367, 13.172], [7.304, 8.705, 6.015], [4.749, 9.454, 15.006], [0.791, 5.936, 9.324], [7.849, 6.696, 11.67], [8.658, 0.283, 9.041], [6.517, 4.512, 10.454], [7.126, 6.642, 14.374], [2.894, 3.911, 10.075], [7.601, 5.665, 6.097], [6.919, 4.729, 8.851], [7.422, 0.163, 10.097], [5.113, 5.058, 13.247], [7.612, 5.646, 7.72], [3.779, 5.031, 9.292], [9.173, 5.46, 5.651], [8.147, 9.944, 11.34], [2.057, 3.175, 7.638], [10.387, 9.056, 6.058], [0.26, 9.751, 10.275], [5.102, 0.3, 6.043], [5.304, 2.236, 14.758], [5.566, 8.991, 8.393], [1.324, 4.48, 9.96], [9.764, 9.878, 11.619], [7.605, 3.155, 10.52], [7.103, 7.134, 5.56], [5.332, 3.189, 16.032], [1.957, 2.213, 5.225], [9.457, 6.813, 11.8], [1.336, 4.87, 5.741], [4.214, 7.061, 10.958], [3.253, 3.834, 11.647], [3.194, 9.088, 15.231], [10.208, 6.447, 10.397], [2.702, 2.252, 9.699], [6.116, 9.716, 9.752], [5.385, 3.111, 18.15], [1.982, 7.1, 19.98], [8.856, 7.01, 19.995], [1.912, 7.387, 22.129], [10.705, 7.26, 18.079], [9.041, 4.521, 19.535], [8.911, 6.022, 23.605], [10.662, 4.722, 23.234], [5.414, 2.138, 22.132], [5.414, 6.019, 23.601], [10.646, 5.752, 19.467], [8.829, 1.838, 19.84], [2.042, 3.116, 18.086], [8.839, 8.208, 18.29], [7.16, 9.971, 23.231], [7.164, 4.726, 23.232], [1.797, 9.88, 19.648], [7.083, 0.569, 19.586], [7.16, 8.499, 21.839], [3.737, 7.081, 17.945], [1.911, 2.137, 22.133], [3.725, 4.393, 17.889], [1.91, 8.827, 23.654], [8.91, 0.769, 23.608], [5.378, 8.456, 18.476], [10.711, 0.698, 19.582], [10.66, 9.973, 23.232], [3.663, 3.248, 21.848], [10.662, 3.249, 21.846], [8.909, 8.828, 23.651], [5.415, 3.579, 23.658], [5.358, 7.108, 20.005], [3.744, 9.59, 18.104], [10.798, 1.974, 18.055], [5.446, 4.573, 19.684], [5.408, 0.769, 23.604], [10.662, 8.498, 21.842], [3.662, 8.5, 21.842], [6.78, 1.544, 17.882], [8.911, 7.387, 22.127], [3.682, 5.717, 19.482], [9.038, 3.92, 14.67], [5.411, 7.387, 22.127], [3.663, 4.722, 23.234], [8.78, 1.753, 16.23], [1.912, 6.018, 23.602], [9.358, 9.788, 19.349], [7.234, 5.541, 19.505], [9.843, 5.98, 13.132], [1.988, 1.931, 19.99], [2.064, 8.402, 18.304], [1.256, 9.608, 16.919], [8.913, 3.58, 23.658], [1.81, 4.599, 19.484], [10.659, 5.97, 21.646], [3.64, 1.841, 18.006], [8.912, 2.136, 22.134], [5.414, 1.905, 19.98], [1.911, 3.576, 23.661], [3.654, 0.721, 21.647], [3.735, 2.714, 13.981], [3.662, 5.972, 21.648], [10.657, 0.72, 21.648], [3.643, 0.523, 19.55], [5.411, 8.827, 23.655], [7.159, 0.721, 21.648], [9.012, 3.069, 17.794], [5.372, 9.88, 19.939], [1.909, 0.768, 23.606], [7.163, 5.971, 21.644], [7.164, 3.249, 21.844], [3.66, 9.974, 23.232], [8.161, 10.227, 14.273], [7.153, 9.487, 18.304], [5.746, 7.19, 12.509], [1.973, 0.734, 14.846], [7.054, 6.931, 17.996], [0.485, 4.742, 14.95], [7.38, 10.503, 16.299], [10.454, 4.462, 17.31], [7.664, 4.775, 13.374], [8.773, 8.75, 16.425], [0.398, 2.736, 11.51], [5.887, 6.2, 16.155], [7.189, 4.199, 17.83], [2.474, 5.103, 13.896], [8.867, 1.761, 14.042], [0.592, 8.92, 14.494], [5.62, 8.746, 16.205], [5.147, 0.619, 15.153], [9.011, 8.267, 14.422]]}, "notes_on_the_results": {"known_limit": "Where our DFT code holds a lanthanide's 4f shell in the core, it uses pslibrary's PAW files with an added f projector. That projector was set by agreement with VASP, so a repeat in VASP isn't wholly independent. "}, "run_times": ["melt and quench of 2 cells with the learned potential PET-MAD, 64 runs (163 atoms): 2,611 to 8,496 s each on 4 vCPUs (AMD EPYC, Intel Xeon).", "r²SCAN relaxation in our DFT code, 128 runs (163 atoms): 133 to 1,072 s each on 16 vCPUs (AMD EPYC, Intel Xeon).", "HSE06 single point in our DFT code, 4 runs (163 atoms): 507 to 1,267 s each on 16 vCPUs (AMD EPYC, Intel Xeon)."]}